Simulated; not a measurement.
{"material": "amorphous Ti₅₂Cu₃₀Ir₁₃Co₅", "nominal_atomic_percent": {"Co": 5.0, "Cu": 30.0, "Ir": 13.0, "Ti": 52.0}, "how_its_cells_were_made": "The learned potential PET-OMat-S 1.0 cooled 6 melts of about 100 atoms (starting temperature 1700 to 1900 K) at 13 to 15 K/ps, with its pressure corrected to DFT's, to 45% of their starting temperature, and then to 300 K in a few ps. VASP, in r²SCAN at one k-point, with collinear spin from a ferromagnetic start, then relaxed each glass's atoms and volume at 0 K. So fast a quench leaves more disorder than a real glass has, and the composition may really crystallise or unmix.", "cell": "Number 3 of 6. One cell's values scatter about the glass's.", "atoms_in_the_cell": {"Co": 5, "Cu": 30, "Ir": 13, "Ti": 52}, "structure": {"method": "A learned potential's quench, relaxed in r²SCAN by VASP.", "cubic_cell_side_angstrom": 11.362, "positions_angstrom": {"Co": [[6.22, 0.59, 2.68], [1.29, 4.57, 5.27], [6.4, 0.84, 0.19], [8.08, 3.19, 8.5], [1.94, 4.01, 1.21]], "Cu": [[0.38, 3.32, 7.12], [10.93, 8.28, 8.39], [7.26, 1.11, 7.47], [4.36, 4.78, 0.97], [6.61, 3.5, 0.66], [8.35, 10.21, 2.87], [11.3, 9.66, 6.45], [2.34, 5.84, 10.83], [8.6, 9.55, 5.26], [4.46, 9.17, 10.51], [5.18, 7.15, 3.71], [0.04, 8.48, 10.84], [9.48, 2.17, 6.57], [10.22, 0.11, 5.22], [1.57, 4.49, 9.04], [0.14, 4.9, 3.16], [7.27, 8.04, 2.61], [4.67, 3.18, 5.32], [9.53, 5.31, 10.95], [4.53, 6.6, 10.53], [0.06, 6.32, 9.69], [8.06, 8.55, 7.53], [0.14, 0.83, 6.99], [7.48, 5.21, 4.26], [3.88, 10.63, 5.71], [10.35, 1.97, 8.84], [4.95, 4.84, 3.47], [0.14, 3.56, 10.59], [5.72, 1.01, 5.35], [4.33, 9.82, 8.14]], "Ir": [[9.01, 9.47, 9.92], [2.2, 10.98, 7.76], [6.83, 7.69, 10.84], [2.02, 10.54, 10.71], [5.49, 3.82, 7.95], [3.53, 6.27, 7.98], [10.53, 0.5, 2.78], [9.02, 2.9, 3.92], [0.3, 7.92, 2.06], [4.79, 8.2, 6.0], [10.87, 1.04, 11.25], [1.82, 1.53, 2.72], [7.82, 5.72, 7.2]], "Ti": [[8.59, 0.53, 10.11], [10.75, 9.46, 3.82], [11.35, 10.69, 9.19], [0.72, 7.11, 4.61], [7.95, 0.7, 4.56], [3.09, 6.26, 5.22], [6.28, 2.17, 9.73], [5.49, 5.6, 6.13], [7.28, 3.28, 6.08], [6.93, 10.06, 0.74], [6.58, 10.3, 9.3], [2.68, 6.17, 2.39], [1.2, 10.57, 1.77], [6.32, 10.2, 6.59], [3.8, 3.56, 9.98], [2.43, 1.6, 5.91], [1.44, 11.01, 4.68], [3.97, 0.83, 3.69], [8.88, 3.05, 10.81], [6.88, 5.09, 9.71], [11.05, 2.87, 1.7], [4.14, 0.49, 10.19], [2.02, 1.72, 0.22], [4.49, 2.18, 1.23], [0.1, 2.38, 4.66], [8.85, 4.52, 2.02], [9.91, 7.39, 6.23], [2.29, 8.19, 9.22], [9.98, 10.22, 0.79], [10.0, 4.85, 5.3], [2.36, 8.24, 0.63], [9.11, 7.61, 0.77], [2.67, 3.68, 3.61], [9.55, 6.97, 3.42], [0.17, 5.79, 0.82], [9.12, 10.87, 7.46], [5.75, 7.62, 8.38], [9.89, 4.6, 8.31], [0.94, 6.13, 7.19], [6.45, 2.82, 3.28], [7.18, 7.59, 5.26], [2.9, 8.8, 3.51], [4.04, 10.62, 1.43], [6.64, 5.89, 1.46], [4.89, 7.99, 1.41], [8.37, 1.34, 1.64], [8.83, 7.02, 9.36], [4.49, 1.39, 7.59], [5.72, 9.84, 3.75], [2.23, 8.65, 6.54], [2.98, 3.96, 7.05], [1.71, 1.78, 8.83]]}}, "density": {"method": "The volume that VASP's r²SCAN gave after the learned potential's quench.", "known_error": "Against 31 measured amorphous metals it was 3% high on average, and its root-mean-square error in a change was 9%.", "g_per_cm3": 8.14}}